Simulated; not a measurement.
{"formula": "AlN", "space_group": "P6_3mc", "property": "refractive index and optical absorption", "method": {"name": "r²SCAN by independent particles, moved to HSE06's gap, without excitons, local fields, phonons or spin–orbit coupling", "program": "dft", "known_error": "In our tests on 54 crystals with direct gaps over 1.2 eV, it missed the refractive index measured below the gap by 3% on average, while Abbe numbers were about a quarter too high, and absorption near the edge was often only half the measured."}, "notes": ["The remaining notes are on the crystal's structure and ground state.", "A crystal with this formula and space group has been made, but this one began from another, predicted structure, and needn't have the same arrangement of atoms.", "The gap in r²SCAN is typically 20 to 30% too narrow, by our tests."], "values": {"refractive_index_at_long_wavelengths": 2.0, "electronic_permittivity": 4.01, "refractive_index_at_589_nm": 2.04, "refractive_index_at_589_nm_by_polarisation": {"across c": 2.03, "along c": 2.05}, "birefringence_at_long_wavelengths": 0.02, "birefringence_at_589_nm": 0.022, "abbe_number": 43, "onset_of_direct_absorption_at_1_per_μm_eV": 5.64, "onset_above_band_gap_eV": 0.33, "onset_of_direct_absorption_at_10_per_μm_eV": 6.37, "direct_absorption_at_589_nm_per_μm": 0, "efficiency_of_an_ideal_solar_cell_0.5_μm_thick_by_direct_absorption_percent": 0.0}, "measured": ["Measured on AlN (zinc blende, F-43m): electronic permittivity 4.2.", "Measured on AlN (wurtzite, P63mc): refractive index 2.15 (300 K, infrared).", "Measured on AlN (hexagonal, P63mc): refractive index 2.11 (at 589 nm, in the basal plane).", "Measured on AlN (wurtzite, P63mc): refractive index 2.16 (at 1550 nm, along c).", "Measured on AlN (hexagonal, P63mc): refractive index 2.13 (single crystal, at 589 nm, in the basal plane).", "Measured on AlN (hexagonal, P63mc): refractive index 2.2 (single crystal, at 589 nm, along c)."], "structure": {"cell": {"a": 3.097, "c": 10.034}, "sites": [["Al", "2a", 0, 0, 0], ["Al", "2b", "1/3", "2/3", 0.2489], ["N", "2a", 0, 0, 0.3105], ["N", "2b", "1/3", "2/3", 0.0605]], "relaxed_in": "r²SCAN", "starting_structure": "a calculated one from the Open Quantum Materials Database"}, "ground_state": {"method": "r²SCAN", "program": "dft", "energy_above_hull_meV_per_atom": 13, "magnetic_order": "none"}, "notes_on_the_results": {"notes": ["Every transition is moved up by 0.71 eV, which makes the least direct gap 5.57 eV, as in HSE06. The band gap in HSE06 is 5.31 eV, and without phonons nothing is absorbed between the two.", "The transition across r²SCAN's least direct gap, at Γ, is allowed: its Kane energy 2|p|²/m is 4.73 eV, as a mean over polarisations (0.00 across c and 14 along c). Another strong transition lies only 0.10 eV higher, and isn't counted.", "Some polarisation reaches 1 per μm at 5.58 eV, and at 5.67 eV all of them do, a spread of 0.09 eV. By axis, it is first reached at 5.67 eV across c and 5.58 eV along c.", "Up to 13 eV, the mean ε₂, smoothed, has peaks of 7.0 at 9.1 eV and 6.6 at 11.3 eV.", "The onsets share the error of HSE06's gap. In our tests on crystals other than halides to which it gave 4 to 6 eV, HSE06 missed 14 measured band gaps by 0.4 eV on average, nearly always too narrow, and 28 edges of absorption by as much, either way.", "The remaining notes are on the crystal's structure and ground state.", "The crystal lies 13 meV per atom above another structure of this formula, a measured one (COD 9008860) in space group P6_3mc too but with its atoms arranged differently."]}, "run_times": {"this_property": ["HSE06 single point (8 atoms, 72 k-points): 5 s on 16 vCPUs (AMD EPYC).", "r²SCAN single point with independent-particle optics, 2 runs (8 atoms, 243 k-points): 4 s (1 k-point for the optics, 15 empty bands) and 28 s (21 empty bands) on 4 vCPUs (AMD EPYC).", "Together these used 3.5 vCPU-minutes."]}}